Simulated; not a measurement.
{"material": "amorphous Si₀.₆Ta₀.₄O₁.₆N₀.₄ on monolayer MoTe₂", "family": "amorphous insulators on monolayer channels", "design": {"channel": "MoTe2", "host": "Si", "guest": "Ta", "share": 0.4, "nitrogen": 0.2}, "what": "one periodic stack of amorphous Si₀.₆Ta₀.₄O₁.₆N₀.₄ and monolayer MoTe₂, with two interfaces", "formula": "Mo12Ta20H8N20O84Si30Te24", "method": "A stack is periodic, with one perfect trigonal prismatic sheet of 12 formula units between the two faces of a film of the insulator. The film was melted and quenched alone by the learned potential PET-MAD, with every mass set to 25 u, and four hydrogens on each face, which extra anions balance (two H₂O in an oxide). Restraints kept it within 21 Å, the anions apart, and each hydrogen on an anion near its face. That potential, with D3's dispersion, laid the sheet on the film and set the stack's height. Then r²SCAN+rVV10 relaxed its atoms for up to about eight steps at Γ, and r²SCAN at one other k-point lined up the sheet and the film's middle by the potentials at their atoms. The insulator's edges are medians over 6 cells of the glass alone, which PET-MAD quenched and r²SCAN relaxed. They are from PBE0 with 1/ε∞ of exact exchange, in one snapshot of PET-MAD's zero-point and 300 K vibrations. The sheet is cut from the 2H crystal, as r²SCAN+rVV10 relaxes that. Its edges are the free sheet's in HSE06, each moved as spin–orbit coupling moves r²SCAN's. The code is our DFT code, but for the crystal, the spin–orbit shifts and the glass's ε∞, which are VASP's.", "check_against_measurements": {"summary": "This method failed its check, against 20 barriers for holes by photoemission on MoS₂ and WS₂ of one or more layers. A change of insulator was 1.31 eV off (root mean square), where 0.5 was allowed and predicting no change gives 1.28. The values were 1.0 eV off, and the worst, one each of TiO₂ and ZnO, 2.5 eV. Three changes of channel on silica were 0.95 eV off, against 0.57. Six conduction edges by internal photoemission were from 0.4 eV too low to 1.4 eV too high. These figures are from before hydrogen was tethered to the anions in the melt. The channel's gap, which the barrier for electrons subtracts, is unchecked, as are the density, the permittivity and the bonds.", "properties": {}}, "caveats": ["The barriers rest on the dipoles of the film's faces, which the potential and the assumed amount of hydrogen set, and the standard errors leave that out. The potential feels no long-range field, and nothing keeps a film unpolarised. So a stack's barriers are for the film's middle, between faces whose own can differ by 2 eV. An insulator that is grown on a sheet may meet it quite differently, and its screening of the sheet's gap isn't included.", "A stack has a gap if r²SCAN gives it over 0.3 eV at its one k-point. The others are averaged in, and the mean is unsound if they are the majority.", "By our own rule, a cell is partly crystallised if its cations' strongest Bragg peak is over half a perfect crystal's. Glassy ones have 0.15 to 0.4 of it, and some lie between.", "The hybrid's gaps of these glasses can miss those of real films by about 2 eV either way. Silica's is 9.9 eV against a measured 8.9 (Afanas'ev and Stesmans, 2000).", "The quick quench leaves defects in some films, such as molecules of water, or silicon with under four anions."], "against_photoemission": "This very pair wasn't compared. In the check's SiO₂ on multilayer MoTe₂, the insulator's conduction edge over the channel's valence edge is 0.28 eV below one group's measured value. Nitrogen moves the valence edge, and this design may miss by another amount.", "this_stack": {"electron_barrier_ev": 0.392, "hole_barrier_ev": 3.709, "r2scan_gap_at_one_k_point_ev": 0.755}, "mean_of_all_stacks": {"electron_barrier_ev": 0.957, "hole_barrier_ev": 3.138, "percent_with_a_gap": 93.75}, "partly_crystallised": false, "strongest_bragg_peak_of_the_cations": 0.178, "closest_pair_across_without_hydrogen": {"atoms": "Te–O", "angstrom": 3.0}, "hydrogens_on_no_anion": 0, "oxygens_with_two_or_more_hydrogens": 0, "silicons_with_under_four_anions": 1, "quench_ps": 13.8, "structure_from_learned_potential": {"lattice_angstrom": [[12.271, 0.0, 0.0], [-6.135, 10.627, 0.0], [0.0, 0.0, 29.836]], "sites_fractional": [["Mo", 0.1645, 0.6558, 0.0658], ["Te", 0.8332, 0.3241, 0.0049], ["Te", 0.8315, 0.3229, 0.1258], ["Mo", 0.3312, 0.9899, 0.065], ["Te", 0.9982, 0.6551, 0.0052], ["Te", 0.9992, 0.6577, 0.1263], ["Mo", 0.1637, 0.1571, 0.0651], ["Te", 0.8316, 0.8233, 0.0051], ["Te", 0.8317, 0.8238, 0.1254], ["Mo", 0.3314, 0.4898, 0.0659], ["Te", 0.9984, 0.1578, 0.0045], ["Te", 0.9983, 0.1562, 0.1259], ["Mo", 0.4998, 0.823, 0.0641], ["Te", 0.164, 0.4881, 0.0062], ["Te", 0.1644, 0.4893, 0.1261], ["Mo", 0.4973, 0.323, 0.0659], ["Te", 0.164, 0.99, 0.0048], ["Te", 0.1638, 0.9901, 0.1249], ["Mo", 0.6649, 0.6569, 0.0655], ["Te", 0.3311, 0.3237, 0.0052], ["Te", 0.3302, 0.3225, 0.1259], ["Mo", 0.8331, 0.9913, 0.0652], ["Te", 0.4974, 0.6544, 0.0047], ["Te", 0.4986, 0.6576, 0.1253], ["Mo", 0.665, 0.1574, 0.0653], ["Te", 0.3305, 0.8218, 0.0048], ["Te", 0.3346, 0.8228, 0.1239], ["Mo", 0.833, 0.4902, 0.0661], ["Te", 0.4979, 0.1573, 0.0052], ["Te", 0.4975, 0.156, 0.1255], ["Mo", 0.998, 0.8227, 0.0652], ["Te", 0.6655, 0.4891, 0.0064], ["Te", 0.6652, 0.4905, 0.1257], ["Mo", 0.9979, 0.3222, 0.0658], ["Te", 0.6667, 0.9915, 0.0047], ["Te", 0.665, 0.9899, 0.1247], ["Si", 0.6385, 0.1185, 0.5208], ["N", 0.238, 0.6188, 0.9025], ["Si", 0.0142, 0.3578, 0.6377], ["Si", 0.6183, 0.7419, 0.7225], ["Si", 0.4765, 0.0631, 0.6619], ["O", 0.6905, 0.8961, 0.4394], ["O", 0.4137, 0.6348, 0.407], ["O", 0.4999, 0.7305, 0.4874], ["Si", 0.854, 0.9006, 0.547], ["Ta", 0.7357, 0.4491, 0.3635], ["N", 0.529, 0.702, 0.3068], ["Si", 0.6238, 0.8706, 0.4879], ["Si", 0.8236, 0.5589, 0.7203], ["N", 0.1045, 0.1465, 0.3509], ["N", 0.5554, 0.5518, 0.5853], ["Ta", 0.559, 0.5571, 0.8523], ["O", 0.0816, 0.6829, 0.5261], ["O", 0.5978, 0.0495, 0.7669], ["Si", 0.9847, 0.6452, 0.801], ["Si", 0.68, 0.4212, 0.8832], ["O", 0.8156, 0.0695, 0.7859], ["N", 0.1356, 0.7154, 0.7888], ["O", 0.9824, 0.9481, 0.5157], ["O", 0.4888, 0.4735, 0.7993], ["O", 0.3049, 0.9534, 0.5429], ["O", 0.161, 0.9768, 0.3103], ["N", 0.8701, 0.3513, 0.6481], ["O", 0.4509, 0.6073, 0.874], ["O", 0.8191, 0.515, 0.9016], ["O", 0.1141, 0.2217, 0.5214], ["Ta", 0.2963, 0.7654, 0.7777], ["O", 0.1084, 0.3684, 0.4161], ["O", 0.1613, 0.0675, 0.2366], ["O", 0.1223, 0.5099, 0.2803], ["O", 0.1883, 0.8066, 0.3571], ["O", 0.9551, 0.4137, 0.4516], ["O", 0.0355, 0.4086, 0.7544], ["O", 0.0701, 0.3403, 0.9225], ["O", 0.7108, 0.7052, 0.8406], ["Ta", 0.4007, 0.4436, 0.701], ["Ta", 0.791, 0.3798, 0.4571], ["Ta", 0.9848, 0.1333, 0.8083], ["Si", 0.6977, 0.5955, 0.4555], ["Ta", 0.9732, 0.3919, 0.3864], ["O", 0.6335, 0.278, 0.897], ["O", 0.4214, 0.3261, 0.7317], ["O", 0.5525, 0.5621, 0.4501], ["Si", 0.0937, 0.3167, 0.8735], ["O", 0.4104, 0.2977, 0.5669], ["O", 0.5042, 0.196, 0.7855], ["N", 0.8976, 0.6704, 0.7586], ["N", 0.2469, 0.8838, 0.2154], ["Si", 0.9404, 0.3718, 0.7983], ["N", 0.9338, 0.8033, 0.2403], ["O", 0.6255, 0.8138, 0.6756], ["Ta", 0.4509, 0.7813, 0.6796], ["Ta", 0.8761, 0.6813, 0.2967], ["O", 0.4288, 0.057, 0.7128], ["N", 0.0901, 0.4677, 0.5285], ["O", 0.3086, 0.7552, 0.7138], ["O", 0.7231, 0.872, 0.5244], ["Si", 0.4462, 0.3677, 0.3455], ["N", 0.0309, 0.5521, 0.3652], ["O", 0.8568, 0.4647, 0.5155], ["Ta", 0.3828, 0.6063, 0.3448], ["O", 0.3219, 0.4895, 0.478], ["Si", 0.4484, 0.605, 0.4562], ["O", 0.7021, 0.7864, 0.3654], ["O", 0.7806, 0.1573, 0.7099], ["Ta", 0.8508, 0.7775, 0.7995], ["O", 0.0822, 0.2165, 0.7578], ["O", 0.0908, 0.1802, 0.8595], ["O", 0.9929, 0.3135, 0.3326], ["N", 0.9794, 0.286, 0.8322], ["Si", 0.644, 0.6682, 0.3281], ["O", 0.3696, 0.3431, 0.3934], ["O", 0.3825, 0.384, 0.6438], ["O", 0.6633, 0.4387, 0.8293], ["O", 0.9482, 0.9502, 0.807], ["O", 0.1252, 0.2801, 0.2684], ["Si", 0.8639, 0.1383, 0.5832], ["Si", 0.4735, 0.0618, 0.7642], ["Si", 0.1129, 0.8795, 0.3545], ["O", 0.2278, 0.4312, 0.8518], ["O", 0.9908, 0.2749, 0.593], ["Ta", 0.2119, 0.7879, 0.5664], ["Si", 0.0596, 0.0495, 0.3985], ["Si", 0.0672, 0.0837, 0.5433], ["O", 0.1399, 0.4938, 0.6339], ["O", 0.3112, 0.701, 0.3273], ["O", 0.9758, 0.5406, 0.5919], ["O", 0.7157, 0.5811, 0.5094], ["O", 0.7368, 0.6082, 0.3521], ["Ta", 0.5615, 0.3669, 0.7743], ["Ta", 0.1139, 0.8934, 0.2505], ["O", 0.7469, 0.4848, 0.6076], ["O", 0.3884, 0.0894, 0.6278], ["N", 0.6884, 0.4359, 0.732], ["Si", 0.8674, 0.4829, 0.6293], ["Ta", 0.3683, 0.1199, 0.5679], ["O", 0.3782, 0.6231, 0.6498], ["O", 0.619, 0.1776, 0.6564], ["O", 0.5094, 0.5227, 0.3409], ["Ta", 0.7154, 0.5966, 0.5709], ["O", 0.1479, 0.8076, 0.6152], ["O", 0.7789, 0.1027, 0.6286], ["O", 0.9098, 0.9679, 0.4048], ["N", 0.7901, 0.336, 0.3895], ["Si", 0.9965, 0.5306, 0.5373], ["Ta", 0.1968, 0.2992, 0.3888], ["O", 0.5832, 0.974, 0.5025], ["O", 0.9403, 0.7161, 0.8383], ["O", 0.1238, 0.962, 0.3979], ["Si", 0.7596, 0.1977, 0.6608], ["Si", 0.1008, 0.339, 0.729], ["O", 0.4721, 0.9294, 0.6514], ["O", 0.5012, 0.7576, 0.7419], ["O", 0.7282, 0.6928, 0.2818], ["Si", 0.7728, 0.8461, 0.4116], ["N", 0.0621, 0.7241, 0.2788], ["O", 0.5326, 0.1408, 0.5482], ["Si", 0.1185, 0.3853, 0.3007], ["N", 0.2968, 0.4591, 0.5762], ["O", 0.8961, 0.5726, 0.6749], ["Ta", 0.1356, 0.6523, 0.3183], ["O", 0.7855, 0.7422, 0.442], ["Ta", 0.1857, 0.1703, 0.2906], ["O", 0.253, 0.433, 0.7238], ["O", 0.7949, 0.276, 0.7833], ["O", 0.9378, 0.4982, 0.8136], ["O", 0.3704, 0.9407, 0.7912], ["Si", 0.2734, 0.565, 0.6074], ["O", 0.7702, 0.1504, 0.5466], ["O", 0.2942, 0.6933, 0.5835], ["N", 0.7347, 0.4933, 0.4305], ["O", 0.1313, 0.1629, 0.4342], ["O", 0.9608, 0.7924, 0.3453], ["O", 0.555, 0.5907, 0.7105], ["O", 0.042, 0.291, 0.6801], ["O", 0.6771, 0.2162, 0.4791], ["O", 0.5783, 0.4662, 0.9], ["O", 0.3347, 0.6683, 0.8175], ["O", 0.8282, 0.5067, 0.3065], ["N", 0.9264, 0.0439, 0.5742], ["O", 0.7399, 0.7783, 0.7527], ["N", 0.2457, 0.4339, 0.3367], ["O", 0.8203, 0.7742, 0.5763], ["N", 0.3504, 0.2755, 0.3044], ["Si", 0.4147, 0.4229, 0.5892], ["O", 0.1943, 0.0874, 0.5629], ["O", 0.5658, 0.3436, 0.3512], ["Si", 0.7472, 0.1377, 0.762], ["Si", 0.3055, 0.5804, 0.8615], ["Ta", 0.1907, 0.4015, 0.5208], ["H", 0.8749, 0.8338, 0.2301], ["H", 0.3255, 0.9619, 0.205], ["H", 0.2626, 0.811, 0.2188], ["H", 0.5557, 0.7898, 0.296], ["H", 0.6965, 0.263, 0.9103], ["H", 0.2447, 0.7032, 0.9065], ["H", 0.8709, 0.5928, 0.8853], ["H", 0.1629, 0.5465, 0.918]]}, "structure_after_r2scan": {"lattice_angstrom": [[12.271, 0.0, 0.0], [-6.135, 10.627, 0.0], [0.0, 0.0, 29.836]], "sites_fractional": [["Mo", 0.1872, 0.6289, 0.0629], ["Te", 0.8532, 0.295, 0.0024], ["Te", 0.8553, 0.2955, 0.1238], ["Mo", 0.3551, 0.9623, 0.0631], ["Te", 0.0205, 0.6268, 0.0022], ["Te", 0.0217, 0.6293, 0.1238], ["Mo", 0.1865, 0.1313, 0.0622], ["Te", 0.854, 0.7949, 0.0022], ["Te", 0.8551, 0.7965, 0.123], ["Mo", 0.3572, 0.4634, 0.0636], ["Te", 0.0209, 0.1307, 0.0012], ["Te", 0.0211, 0.1294, 0.1233], ["Mo", 0.5217, 0.7943, 0.0628], ["Te", 0.1896, 0.462, 0.0033], ["Te", 0.1874, 0.4615, 0.1229], ["Mo", 0.5184, 0.293, 0.0639], ["Te", 0.1873, 0.9621, 0.0028], ["Te", 0.1855, 0.9634, 0.1216], ["Mo", 0.6873, 0.6306, 0.0632], ["Te", 0.3556, 0.2969, 0.0026], ["Te", 0.3524, 0.2945, 0.1239], ["Mo", 0.8573, 0.9635, 0.0624], ["Te", 0.5214, 0.6289, 0.0023], ["Te", 0.522, 0.6298, 0.124], ["Mo", 0.6874, 0.1301, 0.0637], ["Te", 0.3547, 0.7955, 0.0028], ["Te", 0.3555, 0.7944, 0.1225], ["Mo", 0.8561, 0.4619, 0.0635], ["Te", 0.5211, 0.129, 0.0033], ["Te", 0.5198, 0.1276, 0.1243], ["Mo", 0.0193, 0.793, 0.0625], ["Te", 0.6868, 0.4609, 0.0047], ["Te", 0.6877, 0.4625, 0.1233], ["Mo", 0.0196, 0.2942, 0.0626], ["Te", 0.6885, 0.9638, 0.0031], ["Te", 0.6894, 0.9619, 0.1227], ["Si", 0.6245, 0.115, 0.5215], ["N", 0.1989, 0.6398, 0.8897], ["Si", 0.9996, 0.3599, 0.6356], ["Si", 0.5942, 0.7581, 0.7134], ["Si", 0.4643, 0.0721, 0.656], ["O", 0.7048, 0.9026, 0.4424], ["O", 0.4256, 0.6441, 0.4095], ["O", 0.5091, 0.7357, 0.4891], ["Si", 0.8522, 0.9084, 0.5496], ["Ta", 0.7501, 0.4512, 0.3693], ["N", 0.5444, 0.7042, 0.3106], ["Si", 0.6285, 0.8776, 0.4889], ["Si", 0.7906, 0.5617, 0.7159], ["N", 0.133, 0.1474, 0.3614], ["N", 0.548, 0.5582, 0.5843], ["Ta", 0.5378, 0.59, 0.8502], ["O", 0.083, 0.7046, 0.5333], ["O", 0.5776, 0.0683, 0.7733], ["Si", 0.9609, 0.6641, 0.7903], ["Si", 0.6659, 0.441, 0.8782], ["O", 0.7948, 0.0871, 0.7874], ["N", 0.1074, 0.7257, 0.7718], ["O", 0.9767, 0.9587, 0.5161], ["O", 0.4814, 0.4933, 0.8001], ["O", 0.2935, 0.9571, 0.5472], ["O", 0.1848, 0.9749, 0.32], ["N", 0.8566, 0.3531, 0.6477], ["O", 0.4233, 0.637, 0.8683], ["O", 0.8069, 0.541, 0.8932], ["O", 0.1008, 0.2338, 0.5222], ["Ta", 0.2673, 0.7671, 0.7633], ["O", 0.136, 0.3711, 0.4383], ["O", 0.175, 0.0578, 0.2462], ["O", 0.1133, 0.4878, 0.2956], ["O", 0.1951, 0.7949, 0.3694], ["O", 0.9364, 0.3548, 0.4654], ["O", 0.0194, 0.4239, 0.7481], ["O", 0.0396, 0.3709, 0.9183], ["O", 0.6919, 0.7311, 0.8337], ["Ta", 0.3835, 0.4616, 0.6937], ["Ta", 0.7928, 0.3724, 0.4627], ["Ta", 0.9647, 0.1516, 0.8076], ["Si", 0.7111, 0.6006, 0.4573], ["Ta", 0.9889, 0.3808, 0.4022], ["O", 0.6156, 0.3033, 0.8987], ["O", 0.3987, 0.3501, 0.7309], ["O", 0.5691, 0.5731, 0.448], ["Si", 0.0661, 0.3396, 0.8709], ["O", 0.4092, 0.3085, 0.5613], ["O", 0.4613, 0.1975, 0.78], ["N", 0.8608, 0.6807, 0.7513], ["N", 0.2645, 0.8716, 0.2232], ["Si", 0.9226, 0.3924, 0.7914], ["N", 0.958, 0.7966, 0.2473], ["O", 0.5934, 0.8135, 0.6632], ["Ta", 0.4182, 0.7779, 0.6638], ["Ta", 0.8952, 0.6855, 0.3046], ["O", 0.4258, 0.0639, 0.7077], ["N", 0.109, 0.5029, 0.5284], ["O", 0.2788, 0.75, 0.6991], ["O", 0.7203, 0.8823, 0.5288], ["Si", 0.461, 0.3688, 0.3495], ["N", 0.0621, 0.5439, 0.3842], ["O", 0.8715, 0.4835, 0.5139], ["Ta", 0.3972, 0.6072, 0.3483], ["O", 0.3449, 0.4951, 0.4811], ["Si", 0.4637, 0.6122, 0.4579], ["O", 0.7187, 0.79, 0.3697], ["O", 0.7429, 0.1475, 0.7087], ["Ta", 0.8275, 0.799, 0.7917], ["O", 0.0654, 0.2314, 0.7575], ["O", 0.0587, 0.1986, 0.861], ["O", 0.0146, 0.2947, 0.353], ["N", 0.9605, 0.3097, 0.827], ["Si", 0.6602, 0.6722, 0.332], ["O", 0.3877, 0.3393, 0.3989], ["O", 0.3704, 0.3827, 0.6394], ["O", 0.6431, 0.4259, 0.8241], ["O", 0.9297, 0.9701, 0.8003], ["O", 0.1317, 0.2688, 0.2814], ["Si", 0.8537, 0.142, 0.5829], ["Si", 0.4505, 0.0686, 0.7611], ["Si", 0.1286, 0.8769, 0.3637], ["O", 0.2049, 0.4467, 0.8491], ["O", 0.9746, 0.2832, 0.5895], ["Ta", 0.2129, 0.799, 0.5744], ["Si", 0.0788, 0.0487, 0.4075], ["Si", 0.0602, 0.0964, 0.5429], ["O", 0.1277, 0.4931, 0.6305], ["O", 0.3187, 0.6941, 0.3285], ["O", 0.9684, 0.5456, 0.5936], ["O", 0.7155, 0.5821, 0.5116], ["O", 0.7484, 0.6079, 0.356], ["Ta", 0.5361, 0.3737, 0.7716], ["Ta", 0.1385, 0.8889, 0.2585], ["O", 0.7329, 0.4796, 0.6044], ["O", 0.3755, 0.1099, 0.6267], ["N", 0.6573, 0.4361, 0.7268], ["Si", 0.8527, 0.4827, 0.6286], ["Ta", 0.3604, 0.1314, 0.566], ["O", 0.3629, 0.5973, 0.6497], ["O", 0.6074, 0.1828, 0.6483], ["O", 0.5204, 0.524, 0.3452], ["Ta", 0.709, 0.6033, 0.5722], ["O", 0.1456, 0.8202, 0.6216], ["O", 0.7726, 0.1064, 0.6291], ["O", 0.9273, 0.9739, 0.4103], ["N", 0.8099, 0.3431, 0.3964], ["Si", 0.0046, 0.5509, 0.5399], ["Ta", 0.2182, 0.3009, 0.3996], ["O", 0.5776, 0.9751, 0.5005], ["O", 0.9253, 0.741, 0.8277], ["O", 0.1387, 0.9573, 0.408], ["Si", 0.744, 0.1989, 0.6591], ["Si", 0.0851, 0.3498, 0.7263], ["O", 0.4472, 0.9367, 0.6401], ["O", 0.4741, 0.7741, 0.7292], ["O", 0.7489, 0.7004, 0.2869], ["Si", 0.7893, 0.8522, 0.4158], ["N", 0.0792, 0.7219, 0.2913], ["O", 0.5199, 0.1357, 0.5492], ["Si", 0.1266, 0.3718, 0.3147], ["N", 0.2866, 0.4597, 0.5706], ["O", 0.8727, 0.5722, 0.673], ["Ta", 0.1423, 0.6416, 0.3312], ["O", 0.8023, 0.749, 0.4467], ["Ta", 0.2019, 0.163, 0.2994], ["O", 0.2352, 0.4444, 0.7197], ["O", 0.7788, 0.2956, 0.7753], ["O", 0.9176, 0.5189, 0.8042], ["O", 0.342, 0.9383, 0.7817], ["Si", 0.2629, 0.5553, 0.6054], ["O", 0.756, 0.1496, 0.547], ["O", 0.3054, 0.7087, 0.5978], ["N", 0.7477, 0.4963, 0.4344], ["O", 0.1488, 0.1604, 0.4442], ["O", 0.9755, 0.7965, 0.3535], ["O", 0.5395, 0.6056, 0.7072], ["O", 0.0243, 0.2912, 0.678], ["O", 0.6585, 0.2173, 0.4814], ["O", 0.5714, 0.4995, 0.8924], ["O", 0.2986, 0.6689, 0.8053], ["O", 0.8602, 0.514, 0.3171], ["N", 0.9227, 0.0529, 0.5758], ["O", 0.7182, 0.806, 0.7444], ["N", 0.2597, 0.4293, 0.3483], ["O", 0.8192, 0.7817, 0.5782], ["N", 0.3675, 0.276, 0.3085], ["Si", 0.4051, 0.428, 0.5853], ["O", 0.1878, 0.1001, 0.5617], ["O", 0.5815, 0.3461, 0.3546], ["Si", 0.724, 0.15, 0.7618], ["Si", 0.2755, 0.5977, 0.8537], ["Ta", 0.1817, 0.4111, 0.5102], ["H", 0.9013, 0.8266, 0.2341], ["H", 0.3365, 0.9435, 0.2064], ["H", 0.264, 0.7902, 0.2173], ["H", 0.5696, 0.7909, 0.2987], ["H", 0.6538, 0.2918, 0.9251], ["H", 0.229, 0.7274, 0.9013], ["H", 0.8561, 0.6187, 0.8766], ["H", 0.1375, 0.5705, 0.9107]]}, "definitions": "The barrier for holes is the channel's valence edge less the insulator's, and that for electrons is the insulator's conduction edge less the channel's. By our own rule, the glass's valence edge passes over one filled level for every 20 anions, which in oxides usually puts it 0.2 to 0.7 eV under the highest, and with nitrogen can put it further. Its conduction edge passes over up to as many empty levels that are spread over fewer than ten atoms.", "run_times": ["r²SCAN and HSE06 on the channel in our DFT code, 2 runs (3 to 12 atoms): 17 to 235 s each on 16 vCPUs (AMD EPYC, Intel Xeon).", "melt, quench and vibrations of the glass with PET-MAD, 6 runs (105 atoms): 845 to 952 s each on 4 vCPUs (Intel Xeon).", "r²SCAN relaxation of the glass in our DFT code, 6 runs (105 atoms): 141 to 367 s each on 16 vCPUs (AMD EPYC, Intel Xeon).", "levels of the glass in our DFT code, once with HSE06 and twice with dielectric-dependent PBE0, 6 runs (105 atoms): 187 to 433 s each on 16 vCPUs (AMD EPYC, Intel Xeon).", "melt and quench of the film with PET-MAD, 16 runs (162 atoms): 2,442 to 3,248 s each on 4 vCPUs (AMD EPYC).", "relaxation of the sheet on the film with PET-MAD and D3, 16 runs (198 atoms): 333 to 951 s each on 4 vCPUs (AMD EPYC, Intel Xeon).", "r²SCAN+rVV10 relaxation of the stack in our DFT code, 16 runs (198 atoms): 106 to 210 s each on 16 vCPUs (AMD EPYC, Intel Xeon)."]}